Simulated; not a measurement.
{"formula": "NaB15", "space_group": "Imma", "property": "relaxed structure and ground state", "method": {"name": "HSEsol", "program": "dft", "in_general": "The crystal is relaxed with density functional theory in a plane-wave PAW code, using HSEsol, a hybrid of PBEsol with a quarter of exact exchange at short range, with spin. DFT starts from a learned potential's guess (PET-MAD or PET-OMat) where that lies near the starting structure, and from the starting structure too where the guess goes far. A few collinear magnetic orders are tried wherever a moment survives, and the relaxation keeps the starting symmetry unless such an order lowers it. All this is at 0 K, for perfectly ordered crystals, without zero-point energy, spin–orbit coupling, a Hubbard U or long-range dispersion forces. Here r²SCAN relaxes each crystal first and searches its magnetic orders. HSEsol then relaxes it again on a coarser k-mesh, and its energy is corrected to the usual mesh by the change that r²SCAN shows between the two. In HSE06, where we tested it, that leaves an error of about 2 meV per atom in an insulator, and up to 20 in a metal. Where both functionals give a crystal no moments and a gap of over 0.15 eV, and r²SCAN shows that the coarser mesh displaces its structure, that is corrected in the same way.", "caveats": ["HSEsol keeps HSE06's screening length, which HSE06's authors chose partly by its agreement with 13 solids' measured band gaps, and this crystal may have been among them."]}, "values": {"volume_Å3_per_atom": 7.75, "density_g_per_cm3": 2.48, "formation_energy_eV_per_atom": -0.047, "band_gap_eV": 0.44, "least_direct_gap_eV": 0.44, "magnetic_order": "none"}, "structure": {"cell": {"a": 5.809, "b": 10.223, "c": 8.355}, "sites": [["Na", "4e", 0, 0.25, 0.1613], ["B", "4e", 0, 0.25, 0.7533], ["B", "8h", 0, 0.101, 0.6526], ["B", "8h", 0, 0.1453, 0.8943], ["B", "8h", 0, 0.1648, 0.4536], ["B", "16j", 0.1603, 0.0478, 0.3345], ["B", "16j", 0.2472, 0.0812, 0.5364]], "relaxed_in": "HSEsol", "starting_structure": "a calculated one from the Materials Project", "before_relaxation": {"space_group": "Imma", "cell": {"a": 5.837, "b": 10.263, "c": 8.427}, "sites": [["Na", "4e", 0, 0.25, 0.1617], ["B", "4e", 0, 0.25, 0.7557], ["B", "8h", 0, 0.1026, 0.6514], ["B", "8h", 0, 0.1452, 0.8965], ["B", "8h", 0, 0.1648, 0.4522], ["B", "16j", 0.1605, 0.0471, 0.3343], ["B", "16j", 0.2473, 0.0815, 0.5357]]}}, "notes_on_the_results": {"notes": ["Relaxed NaB₁₅: space group Imma, 32 atoms in the primitive cell, 7.75 Å³ per atom, 2.48 g/cm³", "Neighbours: Na has 16 B at 2.47 to 2.86 Å [4 more B at 3.18 Å]. B1 has 4 B (2 at 1.59 and 2 at 1.74 Å). B2 has 7 B (6 at 1.74 to 1.79 and 1 at 2.07 Å). B3 has 4 B (1 at 1.59, 2 at 1.71 and 1 at 2.07 Å) and 1 Na at 2.47 Å. B4 has 6 B (1 at 1.74, 1 at 1.79 and 4 at 1.81 Å) and 1 Na at 2.59 Å. B5 has 6 B at 1.76 to 1.86 Å and 2 Na at 2.69 and 2.86 Å. B6 has 6 B at 1.71 to 1.81 Å and 1 Na at 2.80 Å. The shortest Na–Na distance is 3.26 Å.", "Formation energy: −0.047 eV per atom, from bcc Na (space group Im-3m) and α-rhombohedral B (space group R-3m).", "Magnetism: no moments.", "r²SCAN had relaxed the crystal to 7.89 Å³ per atom.", "Band gap (HSEsol): 0.44 eV, direct, at a point near the zone-boundary point k = (0, 1, 0). Here k is in the reciprocal axes of the conventional cell. On this structure r²SCAN has no gap."]}, "run_times": {"this_calculation": ["The learned potential PET-MAD, first guess at the structure, which DFT may not use (32 atoms): 14 s on 4 vCPUs (Intel Xeon).", "r²SCAN single point, 4 runs (32 atoms, 45 k-points): from 5 s (light settings) to 11 s (spin-polarised) on 4 vCPUs, summing to 35 s.", "r²SCAN single point, 3 runs (32 atoms): from 5 s (192 k-points) to 24 s (360 k-points) on 16 vCPUs, summing to 36 s.", "r²SCAN relaxation (32 atoms, 75 k-points, 8 steps): 5 s on 16 vCPUs (AMD EPYC).", "HSEsol relaxation (32 atoms, 45 k-points, 6 steps): 3.6 min on 16 vCPUs (AMD EPYC).", "r²SCAN single point with band energies, 3 runs (32 atoms, 192 k-points): from 10 s (bands at 19 k-points) to 32 s (bands at 515 k-points) on 16 vCPUs, summing to 58 s.", "HSEsol single point with band energies, 3 runs (32 atoms, 75 k-points): from 1.7 min (bands at 2 k-points) to 5.2 min (bands at 14 k-points) on 16 vCPUs (Intel Xeon), summing to 12 min.", "Together these used 4.6 vCPU-hours."]}}